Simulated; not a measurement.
{"formula": "CuMg30NiO32", "space_group": "P4/mmm", "property": "relaxed structure and formation energy", "method": {"name": "r²SCAN+U (U = 3 eV on Cu and 2.4 eV on Ni)", "program": "dft", "known_error": "On oxides, oxysalts and halides of mono- and divalent Cu in our tests, each left out of the fit of its elements' energies, it missed measured formation enthalpies by 0.02 eV per atom on average. Its competing phases and elements may have used any of our builds. Put on one zero, their energies agreed within 0.13 meV per atom in nine of ten, but about one magnetic run in fifty ended in another state."}, "notes": ["A learned potential took the relaxation's first steps, and DFT finished it. No distortion of lower symmetry was looked for, except any that an order of spins or orbitals brings, so the crystal may be unstable against one.", "The hull is built from a list of measured and predicted phases of these elements, in the same method. Most of those were relaxed by a learned potential and then loosely by DFT, which in a few left the potential's cell as it was.", "The energies of the metals with a U, and of O₂, F₂ and Cl₂, each have a shift that is fitted to measured formation enthalpies.", "A label such as Mg1 counts that element's sites, in the structure's order.", "The formation energy is relative to Cu's fitted energy, hcp Mg, Ni's fitted energy and O₂'s fitted energy.", "Our list of phases has no other structure of this formula, so none was compared.", "The relaxed crystal is itself among the listed phases, one from the Materials Project.", "In our tests on ten oxides and oxychlorides of divalent Cu, the gap in r²SCAN with a U missed measured ones by 0.4 eV on average, and was from 1.0 too narrow to 0.4 too wide.", "r²SCAN+U can choose the wrong magnetic order, or give one to a crystal that really has none.", "Where Cu is beyond divalent, the gap and the moments can be false: r²SCAN with a U gave both to LaCuO₃, whose films are paramagnetic metals (Wang et al., arXiv:2504.07369, 2025)."], "caution": "Some of these results are doubtful; see the notes after them.", "values": {"formation_energy_eV_per_atom": -2.915, "energy_above_hull_meV_per_atom": 7, "band_gap_eV": 1.28, "density_g_per_cm3": 3.81, "volume_Å3_per_atom": 9.29, "magnetic_order": "ferromagnetic", "kind_of_order_is_decided_in_this_method": false, "net_moment_μB_per_formula_unit": 3.0, "dimensions_of_bonding": 3, "is_polar": false, "nearest_neighbours_Å": {"Ni–O": 2.02, "Cu–O": 2.07, "Mg–O": 2.07}, "neighbours": {"Cu": "6 O (4 at 2.07 and 2 at 2.20 Å) [CuO₆ octahedron]", "Mg1, Mg2, Mg3, Mg4, Mg5, Mg6, Mg7 and Mg8": "6 O at 2.07 to 2.13 Å [MgO₆ octahedron]", "Ni": "6 O (2 at 2.02 and 4 at 2.13 Å) [NiO₆ octahedron]", "O1": "1 Ni at 2.02 Å, 4 Mg at 2.08 Å and 1 Cu at 2.20 Å", "O2, O3, O6, O7 and O8": "6 Mg at 2.09 to 2.13 Å", "O4": "1 Cu at 2.07 Å and 5 Mg (2 at 2.09, 1 at 2.12 and 2 at 2.13 Å)", "O5": "5 Mg (1 at 2.07, 2 at 2.09 and 2 at 2.10 Å) and 1 Ni at 2.13 Å"}, "shortest_distances_of_other_pairs_Å": {"Mg–Mg": 2.94, "Mg–Ni": 2.95, "Cu–Mg": 2.96}, "lowest_mixture_of_other_formulas": [{"formula": "MgO", "space_group": "Fm-3m", "share_of_atoms": 0.844, "formation_energy_eV_per_atom": -3.047, "structure_is_from": "the Materials Project"}, {"formula": "Mg3NiO4", "space_group": "Pm-3m", "share_of_atoms": 0.125, "formation_energy_eV_per_atom": -2.607, "structure_is_from": "the Materials Project"}, {"formula": "CuO", "space_group": "C2/c", "share_of_atoms": 0.031, "formation_energy_eV_per_atom": -0.813, "structure_is_from": "the Materials Project"}], "energy_above_that_mixture_meV_per_atom": 7}, "structure": {"cell": {"a": 8.389, "c": 8.45}, "sites": [["Cu", "1a", 0, 0, 0], ["Mg", "1c", 0.5, 0.5, 0], ["Mg", "1d", 0.5, 0.5, 0.5], ["Mg", "2e", 0, 0.5, 0.5], ["Mg", "2f", 0, 0.5, 0], ["Mg", "4j", 0.2493, 0.2493, 0], ["Mg", "4k", 0.2493, 0.2493, 0.5], ["Mg", "8s", 0.2476, 0, 0.2516], ["Mg", "8t", 0.2496, 0.5, 0.2502], ["Ni", "1b", 0, 0, 0.5], ["O", "2g", 0, 0, 0.2604], ["O", "2h", 0.5, 0.5, 0.2494], ["O", "4i", 0, 0.5, 0.2485], ["O", "4l", 0.2469, 0, 0], ["O", "4m", 0.2535, 0, 0.5], ["O", "4n", 0.2491, 0.5, 0], ["O", "4o", 0.2501, 0.5, 0.5], ["O", "8r", 0.2497, 0.2497, 0.2497]], "relaxed_in": "r²SCAN+U (U = 3 eV on Cu and 2.4 eV on Ni)", "before_relaxation": {"source": "a calculated one from the Materials Project", "space_group": "P4/mmm", "cell": {"a": 8.505, "c": 8.505}, "sites": [["Cu", "1a", 0, 0, 0], ["Mg", "1c", 0.5, 0.5, 0], ["Mg", "1d", 0.5, 0.5, 0.5], ["Mg", "2e", 0, 0.5, 0.5], ["Mg", "2f", 0, 0.5, 0], ["Mg", "4j", 0.2494, 0.2494, 0], ["Mg", "4k", 0.2496, 0.2496, 0.5], ["Mg", "8s", 0.2493, 0, 0.2497], ["Mg", "8t", 0.25, 0.5, 0.2499], ["Ni", "1b", 0, 0, 0.5], ["O", "2g", 0, 0, 0.2519], ["O", "2h", 0.5, 0.5, 0.25], ["O", "4i", 0, 0.5, 0.2502], ["O", "4l", 0.2537, 0, 0], ["O", "4m", 0.2511, 0, 0.5], ["O", "4n", 0.25, 0.5, 0], ["O", "4o", 0.2499, 0.5, 0.5], ["O", "8r", 0.2498, 0.2498, 0.25]]}}, "notes_on_the_results": {"notes": ["Another state ties with parallel spins, which are shown by convention.", "Through its 6 O, Cu shares edges with 12 Mg, and corners with 4 Mg and 2 Ni. Through its 6 O, each Mg shares edges with 0 to 1 Cu, 10 to 12 Mg and 0 to 1 Ni, and corners with 0 to 2 Cu, 4 to 6 Mg (Mg–O–Mg 176 to 180°) and 0 to 2 Ni. Through its 6 O, Ni shares edges with 12 Mg, and corners with 2 Cu and 4 Mg.", "The magnetic order is undecided, since the lowest states are too close to rank with confidence.", "Occupations of the d shells' natural orbitals, out of 1 for each spin, with U = 3 eV on Cu and 2.4 eV on Ni: Cu, majority 1.00 × 3, 0.99 × 2 and minority 1.00 × 3, 0.99, 0.32; Ni, majority 1.00 × 5 and minority 1.00 × 3, 0.18, 0.14.", "The electrons with a U may settle in several states, and this is the lowest that a search found in this cell.", "Whether the band gap is direct is left open, since the calculated cell is nearly 32 copies of a smaller one, whose bands it folds together."]}, "run_times": {"relaxation_and_ground_state": ["The learned potential PET-OMat, first guess at the structure, which DFT may not use (64 atoms): 10 s on 4 vCPUs (AMD EPYC).", "r²SCAN+U single point, 16 runs (spin-polarised): from 9 s (64 atoms, 3×3×3 k-mesh, light settings) to 92 s (128 atoms, 8 k-points, light settings) on 16 vCPUs, summing to 8.9 min.", "r²SCAN+U single point (64 atoms, 3×3×3 k-mesh, light settings): 22 s on 4 vCPUs (Intel Xeon).", "r²SCAN+U search for the lowest filling of the orbitals (64 atoms, 4 k-points, spin-polarised, light settings): 77 s on 16 vCPUs (AMD EPYC).", "r²SCAN+U search for the lowest filling of the orbitals (64 atoms, 4 k-points, spin-polarised, light settings): 61 s on 4 vCPUs (Intel Xeon).", "r²SCAN+U relaxation (64 atoms, 3×3×3 k-mesh, spin-polarised, 6 steps): 33 s on 16 vCPUs (AMD EPYC).", "r²SCAN+U single point with band energies, 2 runs (64 atoms, 96 k-points, spin-polarised): 57 s (bands at 50 k-points) and 1.7 min (bands at 53 k-points) on 16 vCPUs.", "Together these used 3.7 vCPU-hours."]}}